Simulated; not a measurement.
{"formula": "Y2VIr4Si3", "space_group": "P-4m2", "property": "Bader charges", "method": {"name": "r²SCAN, with Bader's analysis of the density", "program": "our DFT code", "known_error": "In our tests on over 100 crystals, our DFT code's and VASP's mean charges of an element differed by 0.01 e in the median, and by about 0.3 e at most, in perchlorates, where our DFT code's match a calculation with all the electrons."}, "notes": ["Sites are numbered by element in the order of the structure's list, and are given only where an element's atoms differ by 0.05 e or more.", "A Bader charge is not an oxidation state: in a salt it's usually smaller, and in an alloy it also counts how the atoms share the space.", "Our own script averages the atoms' charges, and gives any maximum of the density on a bond between two like atoms of a non-metal or metalloid to those atoms.", "Electrons between the atoms, as in an electride, count as an atom's unless the density has a maximum there.", "The values leave out spin–orbit coupling.", "The remaining notes are on the crystal's structure and ground state.", "r²SCAN can give a metal moments that are too large, or that the real one lacks, and can choose the wrong order."], "caution": "The crystal's structure or ground state is in some doubt; see the notes after the results.", "structure": {"cell": {"a": 4.07, "c": 10.118}, "sites": [["Y", "2g", 0, 0.5, 0.2532], ["V", "1a", 0, 0, 0], ["Ir", "1c", 0.5, 0.5, 0.5], ["Ir", "1d", 0, 0, 0.5], ["Ir", "2g", 0, 0.5, 0.8637], ["Si", "1b", 0.5, 0.5, 0], ["Si", "2g", 0, 0.5, 0.628]], "relaxed_in": "r²SCAN", "starting_structure": "a calculated one from the Alexandria database"}, "values": {"mean_charges_e": {"Y": 1.81, "V": 1.12, "Ir": -1.89, "Si": 0.95}, "charges_of_unlike_sites_e": {"Ir1": -1.55, "Ir2": -1.58, "Ir3": -2.22, "Si1": 0.72, "Si2": 1.06}, "mean_basin_volumes_Å3": {"Y": 14.4, "V": 10.4, "Ir": 23.7, "Si": 11.2}}, "ground_state": {"method": "r²SCAN", "program": "our DFT code", "energy_above_hull_meV_per_atom": 0, "magnetic_order": "ferromagnetic", "kind_of_order_is_decided_in_this_method": false}, "notes_on_the_results": {"notes": ["The remaining notes are on the crystal's structure and ground state.", "The magnetic order is undecided, since the lowest states are too close to rank with confidence."]}, "run_times": {"this_property": ["Our DFT code, r²SCAN single point with Bader charges (10 atoms, 864 k-points, spin-polarised): 1.8 min on 16 vCPUs (Intel Xeon)."]}}